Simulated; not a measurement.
{"formula": "Y2MoO3(SeO3)3", "space_group": "P-1", "property": "point defect", "of": {"defect": "Zr on Y's site", "site": ["Y", "2i", 0.2027, 0.1825, 0.1686]}, "method": {"name": "r²SCAN supercell at one k-point, searched from several starting structures in PBEsol, corrected for its size, and set against HSE06's band edges", "program": "VASP 6.6.1, with our DFT code for the band edges and the permittivity, and pydefect 0.10.1 for the correction"}, "notes": ["Charges from +1 to −1 were calculated, in a supercell of 108 atoms whose images lie 9.9 Å apart. There, at one mean-value k-point, away from Γ, VASP relaxed eleven defect structures with PBEsol, and then, with r²SCAN, the best at each charge that the defect held. A relaxation stops, often at its first step in the second functional, once it is predicted to gain under 4 meV more in the first or 8 meV in the second, and that gain is counted. One that runs out of steps may have up to 50 meV left. The size correction (after Kumagai and Oba) uses a static permittivity of 9.2 to 13.0 by axis. Of two sites it is on the one that is lowest at a charge of +1, by 0.05 eV in PBEsol. Its other charges were started only there, and on another site its levels may differ.", "Where Zr has a partly filled d or f shell, its levels are less sure, since r²SCAN misplaces such a shell.", "Each charge's spin was chosen at a k-point that splits degenerate levels, and in PBEsol unless another came close there, so a higher one may be the true one. Only the nearest neighbours are listed, so longer bonds may be left out. In such a compound of Mo, HSE06's gap may be too wide as well as too narrow, and the levels' depths err with it. The edges' error also passes into the formation energies of charged states, and of those with a shallow or localised carrier.", "The remaining notes are on the crystal's structure and ground state.", "In a wide-gap oxide of Ti, V, Nb, Ta, Mo or W, the gap in r²SCAN is typically 0 to 15% below the measured edge of absorption, by our tests."], "caution": "Some of these results are doubtful; see the notes after them.", "structure": {"cell": {"a": 6.513, "b": 7.086, "c": 10.783, "alpha": 84.84, "beta": 73.19, "gamma": 86.46}, "sites": [["Y", "2i", 0.2027, 0.1825, 0.1686], ["Y", "2i", 0.2676, 0.3608, 0.4909], ["Mo", "2i", 0.2782, 0.1077, 0.7946], ["Se", "2i", 0.2026, 0.6604, 0.2167], ["Se", "2i", 0.2123, 0.8599, 0.5064], ["Se", "2i", 0.3424, 0.6368, 0.8578], ["O", "2i", 0.0402, 0.1916, 0.393], ["O", "2i", 0.0593, 0.8723, 0.1959], ["O", "2i", 0.0816, 0.6001, 0.3816], ["O", "2i", 0.1, 0.4996, 0.149], ["O", "2i", 0.1775, 0.8287, 0.8208], ["O", "2i", 0.2133, 0.1665, 0.9549], ["O", "2i", 0.2817, 0.0381, 0.5831], ["O", "2i", 0.3062, 0.3255, 0.7011], ["O", "2i", 0.3585, 0.662, 0.5403], ["O", "2i", 0.4269, 0.3453, 0.2706], ["O", "2i", 0.4499, 0.7282, 0.9617], ["O", "2i", 0.4533, 0.9752, 0.2323]], "relaxed_in": "r²SCAN", "starting_structure": "a measured one from the Crystallography Open Database"}, "values": {"host_band_gap_eV": 4.18, "stable_charges": [1, 0], "further_charges_may_be_stable": true, "transition_levels": [{"charges": "+1/0", "above_valence_band_eV": 3.21, "below_conduction_band_eV": 0.98}], "formation_energy_with_fermi_level_at_valence_band_top_eV": {"+1": -1.69, "0": 1.51}, "formation_energy_with_fermi_level_in_mid_gap_eV": 0.4, "growth_for_these_energies": {"favours_the_defect": "most", "chemical_potentials_from_elements_at_0_K_eV": {"Zr": -8.8, "Y": -8.98}, "in_equilibrium_with": ["elemental Se", "solid ZrO₂ from the Materials Project", "solid ZrMo₂O₈ from the Materials Project", "solid Zr(SeO₃)₂ (structure by analogy)"]}, "unpaired_electrons": {"+1": 0, "0": 1}, "capture_of_a_carrier": {"charge_before": 0, "captures": "hole", "zero_phonon_line_eV": 3.21, "relaxation_energy_eV": 0.87, "mean_phonon_energy_meV": 77, "huang_rhys_factor": 11.3, "classical_barrier_to_nonradiative_capture_eV": 1.57, "emission_peak_if_radiative_eV": 2.34, "emission_width_at_300_K_eV": 0.64}}, "ground_state": {"method": "r²SCAN", "program": "our DFT code", "energy_above_hull_meV_per_atom": 0, "magnetic_order": "none"}, "notes_on_the_results": {"notes": ["Aligned by the mean electrostatic potential, HSE06's valence-band top lies 0.60 eV below r²SCAN's, and its conduction-band bottom 0.36 eV above r²SCAN's, whose gap is 3.22 eV with the supercell's settings. Unless it is said below, a deep level stays put while those edges move, so its depth changes by that edge's shift.", "At a charge of +1, it has 8 O at 2.16 to 2.39 Å, where Y had 8 O at 2.30 to 2.46 Å. At a charge of 0, with one unpaired electron and 80% of the atoms' spin on one Mo, it has 8 O at 1.98 to 2.50 Å, where Y had 8 O at 2.30 to 2.46 Å. At a charge of −1, it has 8 O at 2.02 to 2.50 Å, where Y had 8 O at 2.30 to 2.46 Å.", "At a charge of 0 the defect can capture a hole from the valence-band top, which frees 3.21 eV. The atoms then move, by 2.1 amu^½ Å in mass-weighted distance, and give 0.87 eV to phonons, so the emission peaks at 2.34 eV. Of that relaxation, 0.21 eV is the correction for the cell's size, mostly for the ions' polarisation beyond it. The motion and its forces are only those within the cell. By the forces that set off that motion, the phonons' mean energy is 77 meV, and so the Huang–Rhys factor is 11. That makes the band 0.61 eV wide at half its height in the cold, and 0.64 eV at 300 K. The two states' parabolas cross 1.6 eV up, which is the classical barrier to capture without light. Any error in HSE06's gap passes into these energies. Stiff modes rule the phonons' mean energy, so the Huang–Rhys factor is a lower bound. This isn't the light of a transition within Zr's own d or f shells, which wasn't calculated. The hole is taken from its band's edge, though by this method it first traps itself in this crystal, by 0.62 eV, which would lower the zero-phonon line by as much. In our tests in GaN, this method's emission peaks were 0.15 to 0.9 eV too low.", "At a charge of −1, but for the move of the conduction-band bottom to HSE06's, electrons are bound hardly more deeply than in the perfect crystal, if at all, and may lie on the host. So that charge isn't counted. Whether a charge more negative than 0 is stable isn't known, since that turns on an energy that this method can't give.", "These numbers aren't settled, and are only for information. With the Fermi level at the valence-band top, the formation energy came out at 5.66 eV at a charge of −1. Counted from the valence-band top, the runs put the level (0/−1) at 4.14 eV.", "O₂ is taken as no richer than at 1000 K and 1 bar, and all else is at 0 K. With the Fermi level less than 1.69 eV above the valence-band top its energy is below zero, so it would form until it had pushed the Fermi level back."], "on_the_method": {"known_error": "Twenty donors' levels were 0.15 eV from measured ones on average, but the seven deeper than 0.1 eV were 0.4 off and the worst 1.4; formation energies were 0.5 eV off for Schottky and Frenkel pairs, nearly all in halides, and a like calculation of neutral oxygen vacancies was 0.8 eV off."}}, "run_times": {"this_property": ["Our DFT code, r²SCAN single point (36 atoms, 24 k-points): 10 s on 16 vCPUs (AMD EPYC).", "Our DFT code, HSE06 single point with band energies (36 atoms, 12 k-points, bands at 3 k-points): 4.8 min on 16 vCPUs (AMD EPYC).", "Our DFT code, r²SCAN single point with band energies (36 atoms, 48 k-points, bands at 4 k-points): 17 s on 16 vCPUs (AMD EPYC).", "Our DFT code, r²SCAN DFPT Γ-point phonons, permittivity and Born charges with their ground state (36 atoms, 24 k-points, further k-points of its own for the field's response): 2.1 min on 16 vCPUs (AMD EPYC).", "pydefect, finite-size charge corrections, 13 runs: 2 to 4 s each on 4 vCPUs (AMD EPYC), summing to 32 s.", "Its runs, timed or not, include those on the perfect crystal, and any on an element, but not those behind its hull of competing phases."]}}